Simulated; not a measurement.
{"formula": "CaHfO3", "space_group": "Pnma", "property": "surface energy and band edges", "of": {"face": "(1 0 0)", "termination": "2 O, with CaO at 0.90 Å beneath it as cut"}, "method": {"name": "r²SCAN on a slab, with HSE06 for the band edges that are marked so", "program": "dft", "known_error": "In our tests on ten faces, ionisation energies were on average 0.4 eV off in HSE06 and 0.8 in r²SCAN, and up to 1.1 and 1.7 too low (MgO), and seven faces' affinities 0.3 and 0.4 eV off on average, and up to 0.9 and 1.2; the surface energy is untested."}, "notes": ["The band edges are the crystal's own, and leave out the face's states in the gap.", "The cut breaks 13.6 Ca–O (2.45 to 2.65 Å) and 9.0 Hf–O (2.08 Å) bonds per nm², for the two new faces together.", "The slab is bare and stoichiometric. A learned potential (PET-OMat) chose its cut and starting positions, from which r²SCAN relaxed it, with its middle held. A reconstruction may have been missed.", "The values leave out spin–orbit coupling.", "The remaining notes are on the crystal's structure and ground state.", "The gap in r²SCAN is typically 20 to 30% too narrow, by our tests."], "values": {"surface_energy_J_per_m2": 1.51, "ionisation_energy_eV": 6.78, "electron_affinity_eV": 1.74, "ionisation_energy_hse06_eV": 7.49, "electron_affinity_hse06_eV": 1.34, "gap_at_face_eV": 4.47, "filled_surface_states_above_valence_top_eV": 0.36, "empty_surface_states_below_conduction_bottom_eV": 0.22, "tensile_surface_stress_averaged_over_directions_N_per_m": 0.6, "outer_atoms_move_out_from_slab_middle_A": {"O": -0.29}}, "structure": {"cell": {"a": 5.734, "b": 7.969, "c": 5.555}, "sites": [["Ca", "4c", 0.0503, 0.25, 0.4869], ["Hf", "4a", 0, 0, 0], ["O", "4c", 0.4616, 0.25, 0.604], ["O", "8d", 0.2013, 0.555, 0.6987]], "relaxed_in": "r²SCAN", "starting_structure": "a calculated one from the Materials Project", "slab": {"atoms": 60, "thickness_A": 17.2, "surface_cell": {"a": 5.55, "b": 7.97, "gamma": 90.0}}}, "ground_state": {"method": "r²SCAN", "program": "dft", "energy_above_hull_meV_per_atom": 0, "magnetic_order": "none"}, "run_times": {"this_property": ["The learned potential PET-OMat, first guess at the structure, which DFT may not use (20 atoms): 7 s on 4 vCPUs (Intel Xeon).", "The learned potential PET-OMat, screening and relaxations of candidate slabs, 3 runs (at most 128 atoms): from 85 s (1 face) to 5.6 min (13 faces) on 16 vCPUs, summing to 8.6 min.", "r²SCAN single point (60 atoms, 16 k-points, cell with vacuum): 38 s on 16 vCPUs (AMD EPYC).", "r²SCAN single point, 5 runs: from 8 s (20 atoms, 60 k-points) to 55 s (40 atoms, 16 k-points, cell with vacuum) on 4 vCPUs, summing to 2.3 min.", "r²SCAN single point (60 atoms, 16 k-points, cell with vacuum): 4 s on one H100 GPU.", "r²SCAN relaxation in a fixed cell, 2 runs (9 k-points, cell with vacuum): 25 s (40 atoms, 6 steps) and 48 s (60 atoms, 7 steps) on 16 vCPUs (AMD EPYC).", "r²SCAN single point with band energies, 3 runs (60 atoms, cell with vacuum): from 72 s (16 k-points, bands at 28 k-points) to 80 s (12 k-points, bands at 22 k-points) on 16 vCPUs (AMD EPYC), summing to 3.7 min.", "HSE06 single point with band energies (20 atoms, 24 k-points, bands at 1 k-point): 18 s on 16 vCPUs (AMD EPYC 9R45).", "r²SCAN single point with band energies, 2 runs (20 atoms, bands at 1 k-point): 10 s (24 k-points) and 13 s (36 k-points) on 4 vCPUs (Intel Xeon).", "HSE06 single point, 3 runs (40 atoms, cell with vacuum): from 60 s (9 k-points) to 80 s (6 k-points) on 16 vCPUs (AMD EPYC), summing to 3.6 min.", "r²SCAN relaxation in a fixed cell, 3 runs (9 k-points, cell with vacuum): from 27 s (40 atoms, 7 steps) to 34 s (60 atoms, 7 steps) on 16 vCPUs (AMD EPYC), summing to 89 s.", "r²SCAN relaxation in a fixed cell (40 atoms, 9 k-points, cell with vacuum, 5 steps): 4 s on one H100 GPU.", "r²SCAN single point, 4 runs (40 atoms, cell with vacuum): from 29 s (6 k-points) to 55 s (12 k-points) on 4 vCPUs (AMD EPYC), summing to 2.7 min.", "r²SCAN single point, 2 runs (60 atoms, 12 k-points, cell with vacuum): 21 to 30 s each on 16 vCPUs (AMD EPYC).", "Together these used 5.8 vCPU-hours and 8 s of an H100.", "These runs were for 3 cuts of its faces together."]}}